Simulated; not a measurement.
{"formula": "La3MnGaS7", "space_group": "P6_3", "property": "dielectric response", "method": {"name": "r²SCAN finite displacements for the vibrations and the Born charges, by forces and Berry phases, and HSE06 perturbation theory for the electronic permittivity, at 0 K, in its magnetic order", "program": "dft", "known_error": "In our tests of this method on magnetic insulators in which HSE06 gave a value, most of them with a U, the electronic permittivity was typically 5% from the measured one (12 crystals, whose mean errors reached 10%), and the static one typically 7% (15, many measured at room temperature, whose mean errors reached 21%)."}, "notes": ["The indices and the reflectance, at normal incidence, hold well below the gap and above the vibrations, and the polarisability is by Clausius and Mossotti's relation. A single permittivity is a mean over directions, and the single index and the reflectance follow from the mean electronic permittivity. The principal indices are listed lowest first, and the birefringence is their spread.", "Tensors have x along a and y in the plane of a and b, and a Born tensor is that of the atom at its site's listed position, with a row for each direction of the field. An element's sites are numbered in the structure's order.", "The listed frequencies are harmonic, at Γ and transverse, with each degenerate set given once. Stability away from Γ wasn't calculated.", "The static permittivity is for a cell that keeps its shape, so it leaves out any part from a piezoelectric strain.", "The remaining notes are on the crystal's structure and ground state.", "r²SCAN can choose the wrong magnetic order, or give one to a crystal that really has none."], "caution": "Some of these results are doubtful; see the notes after them.", "structure": {"cell": {"a": 10.266, "c": 6.068}, "sites": [["La", "6c", 0.1394, 0.3748, 0], ["Mn", "2a", 0, 0, 0.2186], ["Ga", "2b", "1/3", "2/3", 0.5814], ["S", "2b", "1/3", "2/3", 0.2131], ["S", "6c", 0.0883, 0.2334, 0.4602], ["S", "6c", 0.1003, 0.5823, 0.7291]], "relaxed_in": "r²SCAN", "starting_structure": "a measured one from the Crystallography Open Database"}, "values": {"static_permittivity": 18.6, "electronic_permittivity": 6.26, "ionic_permittivity": 12.4, "refractive_index": 2.5, "principal_refractive_indices": [2.495, 2.495, 2.514], "birefringence": 0.019, "reflectance_below_the_gap": 0.184, "electronic_polarisability_Å3_per_formula_unit": 42.1, "static_permittivity_tensor": [[16.2, 0, 0], [0, 16.2, 0], [0, 0, 23.4]], "electronic_permittivity_tensor": [[6.23, 0, 0], [0, 6.23, 0], [0, 0, 6.32]], "born_charges_e": [{"site": "La", "mean": 4.28, "tensor": [[3.7, -0.2, -0.36], [-0.1, 5.33, -0.59], [-0.3, -0.1, 3.81]]}, {"site": "Mn", "mean": 2.26, "tensor": [[1.94, -0.04, 0], [0.04, 1.94, 0], [0, 0, 2.89]]}, {"site": "Ga", "mean": 2.63, "tensor": [[2.43, 0.1, 0], [-0.1, 2.43, 0], [0, 0, 3.02]]}, {"site": "S1", "mean": -2.44, "tensor": [[-2.28, -0.01, 0], [0.01, -2.28, 0], [0, 0, -2.76]]}, {"site": "S2", "mean": -2.66, "tensor": [[-2.84, -0.04, -0.09], [-0.17, -2.25, 0.22], [0, 0.18, -2.88]]}, {"site": "S3", "mean": -2.44, "tensor": [[-2.8, 0.25, -0.28], [0.32, -2.54, 0.2], [-0.37, 0.16, -1.98]]}], "infrared_active_frequencies_cm-1": [52, 72, 77, 90, 113, 136, 136, 137, 155, 165, 193, 195, 200, 206, 220, 236, 244, 263, 288, 332, 339, 378], "permittivity_that_each_adds": [0.65, 0.08, 0.72, 0.08, 0.3, 2.65, 1.46, 0.96, 0.64, 0.02, 0.07, 1.45, 1.31, 0.1, 0.2, 0.33, 0.93, 0.07, 0.01, 0.23, 0.0, 0.1], "other_optical_frequencies_cm-1": [74, 79, 80, 85, 99, 118, 128, 135, 157, 175, 180, 182, 189, 212, 216, 234, 242, 249, 249, 266, 271, 341, 342, 380], "highest_polar_longitudinal_frequency_cm-1": 393}, "ground_state": {"method": "r²SCAN", "program": "dft", "energy_above_hull_meV_per_atom": 0, "magnetic_order": "antiferromagnetic"}, "notes_on_the_results": {"notes": ["Perturbation theory here doesn't take r²SCAN with spin, so the electronic permittivity is HSE06's, on the same structure. The field's k-mesh was a little too coarse. So HSE06's response is corrected by half of the change that PBEsol+U shows from that mesh to a converged one, since HSE06's electronic permittivity changed by about that share in our tests. Uncorrected, the mean electronic permittivity is 6.17.", "Of the 12.4 that the ions add to the mean permittivity, 2.65 comes from the vibration at 136 cm⁻¹ (kinetic energy 38% S, 29% La and 24% Ga), 1.46 from that at 136 cm⁻¹ (40% S, 39% La and 17% Mn) and 1.45 from that at 195 cm⁻¹ (74% S and 17% Mn). The lowest vibration that adds 0.1 or more is at 52 cm⁻¹ (76% La and 19% S), and adds 0.65. The polar vibrations' mean frequency, weighted by what each adds and taken over inverse squares, is 123 cm⁻¹.", "The lowest optical vibration's kinetic energy is 76% La and 19% S, and the highest one's 77% S and 23% Ga.", "A comparison in PBEsol, with a U of 3.9 eV on Mn, on the crystal relaxed again, gave no result. One of its runs stopped before its end. That relaxation, and any run in PBEsol with phonons or Berry phases, count in this record's times, but not in its values.", "The remaining notes are on the crystal's structure and ground state.", "Without a U, the gap in r²SCAN of a compound with moments on an open d shell can be several times too narrow."]}, "run_times": {"this_property": ["r²SCAN finite-difference Γ-point phonons with their ground state (24 atoms, 45 k-points, spin-polarised): 29 min on 16 vCPUs (AMD EPYC).", "r²SCAN single point with Berry-phase polarisation, 25 runs (24 atoms, 45 k-points, spin-polarised): 2.2 to 4.3 min each on 16 vCPUs (AMD EPYC), summing to 85 min.", "HSE06 single point (24 atoms, 12 k-points, spin-polarised): 58 s on 16 vCPUs (AMD EPYC).", "HSE06 DFPT permittivity and Born charges with their ground state (24 atoms, 12 k-points, spin-polarised): 48 min on 32 vCPUs (Intel Xeon).", "PBEsol+U single point (24 atoms, 36 k-points, spin-polarised): 56 s on 4 vCPUs (AMD EPYC).", "PBEsol+U single point, 2 runs (24 atoms, spin-polarised): 25 s (96 k-points) and 26 s (112 k-points) on 16 vCPUs (AMD EPYC).", "PBEsol+U single point with band energies, 6 runs (24 atoms, spin-polarised): from 54 s (112 k-points, bands at 26 k-points) to 71 s (96 k-points, bands at 42 k-points) on 16 vCPUs (AMD EPYC), summing to 6.1 min.", "PBEsol+U DFPT permittivity and Born charges with their ground state (24 atoms, 12 k-points, spin-polarised): 2.1 min on 16 vCPUs (AMD EPYC).", "PBEsol+U DFPT permittivity and Born charges with their ground state (24 atoms, 45 k-points, 288-point k-mesh for the field's response in a reduced basis, spin-polarised): 18 min on 32 vCPUs (Intel Xeon).", "PBEsol+U relaxation (24 atoms, 36 k-points, spin-polarised, 6 steps): 31 s on 16 vCPUs (AMD EPYC).", "PBEsol+U DFPT Γ-point phonons, permittivity and Born charges with their ground state, unfinished (24 atoms, 45 k-points, spin-polarised): 75 min on 16 vCPUs (AMD EPYC).", "Together these used 89 vCPU-hours."]}}